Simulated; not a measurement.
{"formula": "ScNiPt2", "space_group": "I4/mmm", "property": "Bader charges", "method": {"name": "r²SCAN, with Bader's analysis of the density", "program": "our DFT code", "known_error": "In our tests on over 100 crystals, our DFT code's and VASP's mean charges of an element differed by 0.01 e in the median, and by about 0.3 e at most, in perchlorates, where our DFT code's match a calculation with all the electrons."}, "notes": ["A Bader charge is not an oxidation state: in a salt it's usually smaller, and in an alloy it also counts how the atoms share the space.", "Our own script averages the atoms' charges, and gives any maximum of the density on a bond between two like atoms of a non-metal or metalloid to those atoms.", "Electrons between the atoms, as in an electride, count as an atom's unless the density has a maximum there.", "The values leave out spin–orbit coupling.", "The remaining notes are on the crystal's structure and ground state.", "r²SCAN can give a metal moments that are too large, or that the real one lacks, and can choose the wrong order."], "caution": "The crystal's structure or ground state is in some doubt; see the notes after the results.", "values": {"mean_charges_e": {"Sc": 1.67, "Ni": 0.1, "Pt": -0.89}, "mean_basin_volumes_Å3": {"Sc": 9.2, "Ni": 12.1, "Pt": 19.4}}, "structure": {"cell": {"a": 3.963, "c": 7.658}, "sites": [["Sc", "2a", 0, 0, 0], ["Ni", "2b", 0, 0, 0.5], ["Pt", "4d", 0, 0.5, 0.25]], "relaxed_in": "r²SCAN", "starting_structure": "a calculated one from the Alexandria database"}, "ground_state": {"method": "r²SCAN", "program": "our DFT code", "energy_above_hull_meV_per_atom": 108, "magnetic_order": "ferromagnetic", "kind_of_order_is_decided_in_this_method": false}, "notes_on_the_results": {"notes": ["The remaining notes are on the crystal's structure and ground state.", "The crystal lies 108 meV per atom above another structure of this formula, one from OQMD in space group P4/mmm.", "The magnetic order is undecided, since the lowest states are too close to rank with confidence."]}, "run_times": {"this_property": ["Our DFT code, r²SCAN single point with Bader charges (8 atoms, 1,728 k-points, spin-polarised): 90 s on 16 vCPUs (Intel Xeon)."]}}